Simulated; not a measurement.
{"formula": "Ag2Te2Se", "space_group": "P-1", "property": "band gap", "method": {"name": "HSE06, without phonons or spin–orbit coupling, but for the values that name the coupling", "program": "dft", "known_error": "In our tests HSE06 closed several narrow gaps, of up to 0.3 eV, and an optical one of 0.75 eV. A zero can also be false where the real crystal has a lower symmetry."}, "notes": ["The calculation keeps the crystal's symmetry, so it could miss a gap that needs orbitals or charges to order, or atoms to pair.", "The remaining notes are on the crystal's structure and ground state.", "r²SCAN+rVV10 puts Cu's and Ag's filled d levels too high, so such a compound's gap is typically 0.6 to 1.1 eV too narrow, and can close."], "values": {"band_gap_eV": 0.0, "band_gap_with_spin_orbit_eV": 0.0}, "structure": {"cell": {"a": 4.449, "b": 7.692, "c": 7.927, "alpha": 81.44, "beta": 76.19, "gamma": 81.99}, "sites": [["Ag", "2i", 0.0383, 0.1689, 0.0535], ["Ag", "2i", 0.4244, 0.1262, 0.3311], ["Te", "2i", 0.0856, 0.8695, 0.2992], ["Te", "2i", 0.2388, 0.6059, 0.6754], ["Se", "2i", 0.5007, 0.6393, 0.1223]], "relaxed_in": "r²SCAN+rVV10", "starting_structure": "a calculated one from the Alexandria database"}, "ground_state": {"method": "r²SCAN+rVV10", "program": "dft", "energy_above_hull_meV_per_atom": 91, "band_gap_eV": 0.0, "band_gap_with_spin_orbit_eV": 0.0, "magnetic_order": "none"}, "notes_on_the_results": {"notes": ["The valence and conduction bands overlap, by at least 0.32 eV.", "When HSE06 is made self-consistent with spin–orbit coupling, any gap is still under 0.05 eV."]}, "run_times": {"this_property": ["HSE06 single point with band energies (10 atoms, 72 k-points, bands at 9 k-points): 35 s on 32 vCPUs (AMD EPYC).", "HSE06 single point (10 atoms, 72 k-points): 28 s on 32 vCPUs (AMD EPYC).", "HSE06+SOC single point with band energies (10 atoms, 72 k-points, bands at 2 k-points): 4.6 min on 32 vCPUs (AMD EPYC).", "Together these used 3.0 vCPU-hours."]}}